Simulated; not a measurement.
{"formula": "Co5Ni", "space_group": "C2/m", "property": "electric field gradients and quadrupole couplings", "method": {"name": "r²SCAN", "program": "our DFT code", "known_error": "In our tests on 74 crystals, none a known magnet or with a U, 83 quadrupole couplings lay typically 10% from the measured ones, but small ones can be far off, and in four salts with nearly degenerate d orbitals Fe's Mössbauer splittings were mostly 1.6 to 3 times too large."}, "notes": ["The gradients are for atoms at rest. Vzz is the tensor's principal value of largest size. A coupling is the size of eQVzz/h, for the isotope's tabulated quadrupole moment Q (Stone, IAEA, INDC(NDS)-0833, 2021). A site's number counts its element's sites in the structure's order.", "The gradient at Ni is less sure than the known error says. In our repeats of gradients over 0.3 × 10²¹ V/m² that passed our other checks, our DFT code's and VASP's sizes differed by over a quarter at 17 of 48 sites of Ni and 12 of 44 of Ir, against 4% of all others.", "The gradients are those of the magnetic state, whose order, uneven filling of the orbitals or slight distortion can give a site a gradient or an asymmetry that the structure's symmetry forbids. Where it makes a site's atoms differ, the largest is given. An NQR line leaves out the hyperfine field of that order, which would split it.", "The remaining notes are on the crystal's structure and ground state.", "r²SCAN puts the magnetic metals Cr, Fe and Co too low in energy beside many of their compounds, so one that has been made can seem unstable, most of all where that element is among its competing phases.", "r²SCAN can give a metal moments that are too large, or that the real one lacks, and can choose the wrong order."], "caution": "Some of these results are doubtful; see the notes after them.", "structure": {"cell": {"a": 7.84, "b": 3.505, "c": 4.949, "beta": 108.5}, "sites": [["Co", "2a", 0, 0, 0], ["Co", "4i", 0.3332, 0, 0.1676], ["Co", "4i", 0.3334, 0, 0.6669], ["Ni", "2c", 0, 0, 0.5]], "relaxed_in": "r²SCAN", "starting_structure": "a calculated one from the Alexandria database"}, "values": {"sites": {"Co1": {"Vzz_1e21_V_per_m2": 1.21, "asymmetry": 0.03, "Vzz_axis": "along c (towards a neighbouring Ni)", "isotope": "59Co", "quadrupole_coupling_size_MHz": 12.3, "highest_NQR_line_MHz": 2.64}, "Co2": {"Vzz_1e21_V_per_m2": 0.49, "asymmetry": 0.92, "Vzz_axis": "at 22° to its shortest bond (to Co)", "isotope": "59Co", "quadrupole_coupling_size_MHz": 4.98, "highest_NQR_line_MHz": 0.97}, "Co3": {"Vzz_1e21_V_per_m2": 0.73, "asymmetry": 0.44, "Vzz_axis": "at 53° to its shortest bond (to Co)", "isotope": "59Co", "quadrupole_coupling_size_MHz": 7.43, "highest_NQR_line_MHz": 1.56}, "Ni": {"Vzz_1e21_V_per_m2": 0.82, "asymmetry": 0.69, "isotope": "61Ni", "quadrupole_coupling_size_MHz": 3.23, "highest_NQR_line_MHz": 1.74}}}, "ground_state": {"method": "r²SCAN", "program": "our DFT code", "energy_above_hull_meV_per_atom": 24, "magnetic_order": "ferromagnetic"}, "notes_on_the_results": {"notes": ["By Löwdin's projections, Co1's d orbitals hold 7.74 electrons, and dxy + dx²−y² − (dxz + dyz)/2 − dz² is +0.04, with z along the axis of Vzz; Co2's d orbitals hold 7.76 electrons, and dxy + dx²−y² − (dxz + dyz)/2 − dz² is +0.02, with z along the axis of Vzz; Co3's d orbitals hold 7.74 electrons, and dxy + dx²−y² − (dxz + dyz)/2 − dz² is +0.02, with z along the axis of Vzz. These counts move charge from anions to cations, so they compare only between sites with like neighbours, and to about 0.03 electron. A positive imbalance makes Vzz more positive, but uneven p orbitals, which aren't counted, often outweigh it.", "At Ni, a coarser mesh of k-points may change the gradient by up to a quarter, or by 0.04 × 10²¹ V/m² where it is small.", "Where the asymmetry is near 1, Vzz's sign and axis say little."]}, "run_times": {"this_property": ["Our DFT code, r²SCAN single point with electric field gradients, 2 runs (6 atoms, spin-polarised): 1.9 min (3,159 k-points) and 3.8 min (6,171 k-points) on 16 vCPUs (AMD EPYC).", "Our DFT code, r²SCAN single point (6 atoms, 1,600 k-points, spin-polarised): 75 s on 16 vCPUs (AMD EPYC).", "Together these used 1.8 vCPU-hours."]}}